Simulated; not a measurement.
{"subject": "A step of wet etching: the Si–N bond of Si(OH)₃–NHCH₃, attacked in water by HF with H₃O⁺, with 3 further water molecules", "context": "The cluster is a free molecule that stands for one site of SiCN, with no lattice to hold it. The etchant is met in acidified HF. Clusters and etchants are crossed systematically, so this needn't be a workable etch, and one step's rate isn't a film's etch rate.", "cluster_smiles": "C[NH:2][Si:1](O)(O)O", "etchant_smiles": "[FH:3].[OH3+]", "numbered_atoms": "1 is the centre, 2 leaves it, and 3 or an atom like it attacks. Protons on N, O, S and halogens are free to move, so the names are of the starting forms.", "total_charge": 1, "method": {"search": "A learned potential (OrbMol-v2), with a correction for the solvent that we fitted to DFT, searched at random for the complexes, intermediates and saddles, with protons passing directly or by way of the other molecules. It kept only paths on which the named etchant breaks the named bond, though a water may bind the centre too, and which leave the cluster's other bonds whole. So an attack by another of the molecules, on another bond or on a capping group may be faster. Most of that search ran on a quicker network that we taught to copy the potential, which then refined the lowest. All structures are closed shells, so no path by way of radicals, or of the solid's own electrons and holes, was searched.", "structures_and_vibrations": "B3LYP-D4 in PySCF, in a C-PCM continuum of water with SMD's radii (but at least 2 Å for metals), then converged the lowest candidates, followed each saddle downhill to both its ends by relaxations in short steps, and gave the vibrations, by differences of its forces. Its basis is def2-SVP on H to F, and def2-TZVP on heavier atoms without the main groups' f functions, with diffuse functions on N, chalcogens and halogens. Every structure, vibration and energy here is from DFT or beyond. ", "energies": "Final energies are single points by PySCF, in the def2-TZVPD basis with density fitting, in SMD's continuum of water at 25 °C, with SMD18's radii for Br and I and at least 2 Å for each metal. Elements past Kr have def2's scalar-relativistic core potentials, and there is no other relativity, no spin–orbit coupling and no counterpoise correction. The second continuum is C-PCM, with 1.2 times the van der Waals radii (1.32 Å for H, and at least 2.4 Å for metals) and no surface tensions. The values in a vacuum are on the same structures. There most ions with two or more negative charges don't bind their last electrons, which only the basis holds in. CCSD(T) is a composite estimate of its basis limit in a vacuum, with ωB97M-V's solvation energy added: Hartree–Fock in quadruple zeta, MP2's correlation extrapolated from triple and quadruple zeta (both by PySCF), and Psi4's DLPNO-CCSD(T) less its local MP2 in triple zeta, with its normal cut-offs, but for a tight one on pairs and looser ones on triples. The bases are jun-cc-pV(n+d)Z for H, B to F and Al to Cl, cc-pwCVnZ for the d block, and aug-cc-pwCVnZ less its highest diffuse shell for the heavier p block, with core potentials from Cu on. The d block's outer cores and the heavier p block's d shells are correlated, and other cores are frozen. On 14 small reactions of ours, the local approximation was 0.014 eV (0.6% of their mean size) from canonical CCSD(T) on average, and at most 0.04 eV (3%), and bound every complex a little too weakly.", "charges_and_bond_orders": "Charges, Wiberg's bond orders (both in intrinsic atomic orbitals) and frontier levels are ωB97M-V's in SMD. Atoms are numbered by their lines in that point's own structure, and angles are in degrees.", "free_energies": "A free energy adds to each method's energy the zero-point and thermal terms of a rigid rotor and harmonic oscillator, with Grimme's free-rotor entropy for soft modes, at 1 mol/L. Each state is the lowest arrangement that was found for it, with no symmetry number or entropy of conformers, so values are for one bond. Changes of conformer and of hydrogen bonds, the moves of protons away from an intermediate's centre or within the reactants' and products' complexes, and a metal's uptake of water are all taken to be fast.", "barriers_and_rates": "The barrier is the largest rise in free energy along the path, from the separate reactants, their complex, or any intermediate that is reached before that rise's top. B3LYP-D4, with estimated thermal terms, judges which minima off the path are so reached. But where such a minimum seemed deep enough to raise the barrier, and its way in lay within about 30 kJ/mol of that top, ωB97M-V at 25 °C settles it for all methods. Every method's barrier is along the path that is lowest by ωB97M-V, which needn't be its own lowest. Rates are Eyring's, with no tunnelling or recrossing. The continuum is that of pure water at 25 °C at every temperature, which is a rough stand-in for a hot or concentrated bath, and its own entropy is counted in the energy. Bringing molecules together costs a gas's entropy here, so a barrier from the separate reactants probably grows too fast with temperature, by roughly 15 kJ/mol in 100 K, and these rates give no reliable activation energy."}, "known_errors": "These calculations missed their check against measurements, in every method. On 31 measured rates of molecules in water, ωB97M-V's barriers are 13 kJ/mol (17%) off on average, which is over a hundredfold in rate. It orders 49 of 53 clearly different pairs of molecules' rates rightly, but its differences are about as far off as the measured ones are large. Against 19 etch rates of Si, Ge and their compounds, each taken as one site's barrier, it's 27 kJ/mol (30%) off, and orders only 16 of 21 clear pairs rightly, so it doesn't predict selectivities. Its 22 activation energies are 30 kJ/mol (51%) too low on average. No molecule tested an oxidation, fluoride's attack on Si, or any bond of Si or Ge but Si–O, and nothing tested HfO₂, ZrO₂, a low-k film or any III–V compound but AlN. For Si–N bonds, ωB97M-V's barriers are 38 kJ/mol (40%) too low on average against six etch rates of silicon nitride, and they wrongly make it faster than silica in dilute HF. In our own tests, three new searches in place of the one, with an earlier and less thorough way of following them up, moved 102 barriers by 4 kJ/mol (6%) on average, 13 of them by over 10, and by at most 26. Converging and vibrating the structures again in a triple-zeta basis on every atom moved 21 smaller cases' barriers by 1.2 kJ/mol (1.4%) on average, and by at most 4. The forces leave out the grid's response. Adding it, on a finer grid, moved 34 structures' free energies by 0.3 kJ/mol on average (0.4% of a typical barrier), and by at most 3.", "separate_reactants": {"about": "The zero of every level is the cluster alone at 1 mol/L, and the etchant together with its waters at 1 mol/L, each in the continuum. That leaves out the coming together of HF and H₃O⁺ from a dilute bath, whose free energy is +21 kJ/mol by ωB97M-V at 1 mol/L, from three waters round each.", "cluster": {"centre": "Si3", "centre's_charge": 1.91, "centre's_neighbours": [{"atoms": "Si3–N2", "group": "NH(C), which leaves", "length_ang": 1.69, "bond_order": 0.82, "charge": -0.9, "hydrogen_bonds_accepted": 0}, {"atoms": "Si3–O4", "group": "OH", "length_ang": 1.644, "bond_order": 0.73, "charge": -0.92, "hydrogen_bonds_accepted": 0, "angle_from_the_leaving_atom": 107}, {"atoms": "Si3–O5", "group": "OH", "length_ang": 1.65, "bond_order": 0.72, "charge": -0.92, "hydrogen_bonds_accepted": 0, "angle_from_the_leaving_atom": 118}, {"atoms": "Si3–O6", "group": "OH", "length_ang": 1.647, "bond_order": 0.74, "charge": -0.92, "hydrogen_bonds_accepted": 0, "angle_from_the_leaving_atom": 109}], "highest_filled_eV": -9.259, "lowest_empty_eV": 0.706}, "etchant_with_its_waters": {"molecules": "HF + H₃O⁺ + 3 H₂O", "highest_filled_eV": -12.274, "imaginary_modes_counted_as_real_per_cm": ["30i"]}}, "mechanism": "associative: the centre takes a new group, and the bond breaks afterwards", "lowest_path_found": [{"point": "the reactants' complex", "molecules": "SiCH₈NO₃⁺ + HF + 4 H₂O", "free_energy_at_25_C_kJ_per_mol": {"ωB97M-V": -33.6, "PBE0-D3(BJ)": -38.4, "r²SCAN-D4": -39.7, "LC-ωPBE-D3(BJ)": -32.9, "ωB97M-V in C-PCM": -42.9}, "energy_without_thermal_terms_by_ωB97M-V_kJ_per_mol": -101.9, "centre": "Si3", "centre's_charge": 1.95, "centre's_neighbours": [{"atoms": "Si3–N2", "group": "NH₂(C), which leaves", "length_ang": 1.841, "bond_order": 0.52, "charge": -0.67, "hydrogen_bonds_accepted": 0}, {"atoms": "Si3–O4", "group": "OH", "length_ang": 1.604, "bond_order": 0.83, "charge": -0.93, "hydrogen_bonds_accepted": 0, "angle_from_the_leaving_atom": 106}, {"atoms": "Si3–O5", "group": "OH", "length_ang": 1.619, "bond_order": 0.79, "charge": -0.9, "hydrogen_bonds_accepted": 0, "angle_from_the_leaving_atom": 106}, {"atoms": "Si3–O6", "group": "OH", "length_ang": 1.606, "bond_order": 0.83, "charge": -0.92, "hydrogen_bonds_accepted": 0, "angle_from_the_leaving_atom": 105}]}, {"point": "saddle 1", "what": "Between the two ends of its descents, Si3–F7 forms and H23 moves from F7 to O9.", "unstable_mode_per_cm": "178i", "that_mode_mostly_changes": ["Si3–F7", "F7–H23", "O9–H23"], "free_energy_at_25_C_kJ_per_mol": {"ωB97M-V": -22.0, "PBE0-D3(BJ)": -15.5, "r²SCAN-D4": -22.9, "LC-ωPBE-D3(BJ)": -16.5, "ωB97M-V in C-PCM": -29.6}, "energy_without_thermal_terms_by_ωB97M-V_kJ_per_mol": -90.2, "centre": "Si3", "centre's_charge": 1.91, "centre's_neighbours": [{"atoms": "Si3–N2", "group": "NH₂(C), which leaves", "length_ang": 1.868, "bond_order": 0.5, "charge": -0.64, "hydrogen_bonds_accepted": 0}, {"atoms": "Si3–O4", "group": "OH", "length_ang": 1.619, "bond_order": 0.79, "charge": -0.92, "hydrogen_bonds_accepted": 0, "angle_from_the_leaving_atom": 98}, {"atoms": "Si3–O5", "group": "OH", "length_ang": 1.632, "bond_order": 0.77, "charge": -0.91, "hydrogen_bonds_accepted": 0, "angle_from_the_leaving_atom": 96}, {"atoms": "Si3–O6", "group": "OH", "length_ang": 1.615, "bond_order": 0.8, "charge": -0.92, "hydrogen_bonds_accepted": 0, "angle_from_the_leaving_atom": 98}, {"atoms": "Si3–F7", "group": "F", "length_ang": 2.389, "bond_order": 0.16, "charge": -0.62, "hydrogen_bonds_accepted": 1, "angle_from_the_leaving_atom": 173}], "other_changing_bonds": [{"atoms": "F7–H23", "length_ang": 1.197, "bond_order": 0.35}, {"atoms": "O9–H23", "length_ang": 1.154, "bond_order": 0.47}]}, {"point": "intermediate 1", "what": "an adduct", "molecules": "SiCH₈NO₃F + H₃O⁺ + 3 H₂O", "free_energy_at_25_C_kJ_per_mol": {"ωB97M-V": -71.8, "PBE0-D3(BJ)": -67.6, "r²SCAN-D4": -71.9, "LC-ωPBE-D3(BJ)": -70.2, "ωB97M-V in C-PCM": -69.5}, "energy_without_thermal_terms_by_ωB97M-V_kJ_per_mol": -152.3, "centre": "Si3", "centre's_charge": 1.91, "centre's_neighbours": [{"atoms": "Si3–N2", "group": "NH₂(C), which leaves", "length_ang": 1.956, "bond_order": 0.42, "charge": -0.62, "hydrogen_bonds_accepted": 0}, {"atoms": "Si3–O4", "group": "OH", "length_ang": 1.675, "bond_order": 0.68, "charge": -0.88, "hydrogen_bonds_accepted": 1, "angle_from_the_leaving_atom": 88}, {"atoms": "Si3–O5", "group": "OH", "length_ang": 1.679, "bond_order": 0.68, "charge": -0.88, "hydrogen_bonds_accepted": 1, "angle_from_the_leaving_atom": 86}, {"atoms": "Si3–O6", "group": "OH", "length_ang": 1.662, "bond_order": 0.72, "charge": -0.92, "hydrogen_bonds_accepted": 0, "angle_from_the_leaving_atom": 87}, {"atoms": "Si3–F7", "group": "F", "length_ang": 1.705, "bond_order": 0.52, "charge": -0.64, "hydrogen_bonds_accepted": 0, "angle_from_the_leaving_atom": 179}], "imaginary_modes_counted_as_real_per_cm": ["22i", "15i"]}, {"point": "saddle 2", "what": "Between the two ends of its descents, Si3–N2 breaks and H17 moves from O5 to N2.", "unstable_mode_per_cm": "67i", "that_mode_mostly_changes": ["N2–Si3", "N2–H17"], "free_energy_at_25_C_kJ_per_mol": {"ωB97M-V": -35.6, "PBE0-D3(BJ)": -29.1, "r²SCAN-D4": -35.0, "LC-ωPBE-D3(BJ)": -25.4, "ωB97M-V in C-PCM": -39.1}, "energy_without_thermal_terms_by_ωB97M-V_kJ_per_mol": -106.0, "centre": "Si3", "centre's_charge": 1.98, "centre's_neighbours": [{"atoms": "Si3–N2", "group": "NH₂(C), which leaves", "length_ang": 2.852, "bond_order": 0.09, "charge": -0.69, "hydrogen_bonds_accepted": 0}, {"atoms": "Si3–O4", "group": "OH", "length_ang": 1.626, "bond_order": 0.77, "charge": -0.9, "hydrogen_bonds_accepted": 0, "angle_from_the_leaving_atom": 80}, {"atoms": "Si3–O5", "group": "OH", "length_ang": 1.64, "bond_order": 0.72, "charge": -0.87, "hydrogen_bonds_accepted": 1, "angle_from_the_leaving_atom": 76}, {"atoms": "Si3–O6", "group": "OH", "length_ang": 1.615, "bond_order": 0.79, "charge": -0.92, "hydrogen_bonds_accepted": 0, "angle_from_the_leaving_atom": 80}, {"atoms": "Si3–F7", "group": "F", "length_ang": 1.632, "bond_order": 0.58, "charge": -0.58, "hydrogen_bonds_accepted": 1, "angle_from_the_leaving_atom": 174}], "other_changing_bonds": [{"atoms": "N2–H17", "length_ang": 2.309, "bond_order": 0}]}, {"point": "the products' complex", "molecules": "SiH₃O₃F + CH₆N⁺ + 4 H₂O", "free_energy_at_25_C_kJ_per_mol": {"ωB97M-V": -123.7, "PBE0-D3(BJ)": -120.9, "r²SCAN-D4": -122.8, "LC-ωPBE-D3(BJ)": -116.6, "ωB97M-V in C-PCM": -135.5}, "energy_without_thermal_terms_by_ωB97M-V_kJ_per_mol": -201.8, "centre": "Si3", "centre's_charge": 2.0, "centre's_neighbours": [{"atoms": "Si3–N2", "group": "NH₃(C), which leaves", "length_ang": 3.915, "bond_order": 0, "charge": -0.47, "hydrogen_bonds_accepted": 0}, {"atoms": "Si3–O4", "group": "OH", "length_ang": 1.616, "bond_order": 0.8, "charge": -0.95, "hydrogen_bonds_accepted": 0}, {"atoms": "Si3–O5", "group": "OH", "length_ang": 1.621, "bond_order": 0.79, "charge": -0.94, "hydrogen_bonds_accepted": 0}, {"atoms": "Si3–O6", "group": "OH", "length_ang": 1.63, "bond_order": 0.75, "charge": -0.92, "hydrogen_bonds_accepted": 1}, {"atoms": "Si3–F7", "group": "F", "length_ang": 1.611, "bond_order": 0.61, "charge": -0.59, "hydrogen_bonds_accepted": 0}]}], "barrier": {"at_25_C_kJ_per_mol": {"ωB97M-V": 36.2, "PBE0-D3(BJ)": 38.5, "r²SCAN-D4": 36.9, "LC-ωPBE-D3(BJ)": 44.9, "ωB97M-V in C-PCM": 30.4}, "range_over_the_methods_kJ_per_mol": 14.5, "that_range_as_percent_of_ωB97M-V's_barrier": 40, "by_ωB97M-V_it_runs": "from intermediate 1 to saddle 2", "its_parts_by_ωB97M-V_kJ_per_mol": {"energy_in_a_vacuum": 17.1, "the_continuum": 29.3, "zero_point_energy": -9.5, "thermal_enthalpy": 1.4, "minus_T_times_entropy": -2.0}, "the_same_rise_by_the_structures'_B3LYP-D4_kJ_per_mol": 31.7}, "rates": [{"celsius": 25, "barrier_by_ωB97M-V_kJ_per_mol": 36.2, "log10_of_the_rate_per_second_with_1_mol_per_L_of_etchant_with_its_parts_together": {"ωB97M-V": 6.4, "PBE0-D3(BJ)": 6.0, "r²SCAN-D4": 6.3, "LC-ωPBE-D3(BJ)": 4.9, "ωB97M-V in C-PCM": 7.5}}, {"celsius": 80, "barrier_by_ωB97M-V_kJ_per_mol": 35.8, "log10_of_the_rate_per_second_with_1_mol_per_L_of_etchant_with_its_parts_together": {"ωB97M-V": 7.6, "PBE0-D3(BJ)": 7.2, "r²SCAN-D4": 7.5, "LC-ωPBE-D3(BJ)": 6.3, "ωB97M-V in C-PCM": 8.4}}], "net_reaction": {"about": "That bond's reaction with the neutral reagent, between separate molecules in the continuum with no explicit water, each at 1 mol/L but for water, which is pure. Against eight measured equilibria, ωB97M-V's net reactions are 28 kJ/mol (109%) too favourable for the four in which HF replaces a borate's OH, and 6 (47%) off on average for the rest. Against the NBS tables (Wagman et al., J. Phys. Chem. Ref. Data 11, Suppl. 2, 1982), ωB97M-V in SMD hydrates a lone HF 14 kJ/mol (43%) too weakly, and a water 4 kJ/mol (16%) too strongly, which by itself makes the side with HF too high.", "smiles": "CN[Si](O)(O)O + F >> CN + O[Si](O)(O)F", "free_energy_at_25_C_kJ_per_mol": {"ωB97M-V": -85.4, "PBE0-D3(BJ)": -81.9, "r²SCAN-D4": -90.6, "LC-ωPBE-D3(BJ)": -80.7, "CCSD(T)": -86.3, "ωB97M-V in C-PCM": -82.7}, "energy_without_thermal_terms_by_ωB97M-V_kJ_per_mol": -81.5}, "other_saddles_or_held_points": {"about": "These are the structures' own B3LYP-D4 energies, with no thermal terms, above the reactants' complex. None is on the paths above.", "list": [{"between": ["intermediate 1", "an adduct"], "is_a_saddle": true, "energy_kJ_per_mol": -4.8, "changing_bonds_ang": ["O–H 1.15", "O–H 1.27"]}]}, "starts_in_the_search": 9210, "series": ["Si(OH)₃ bound to N, in which what changes is the group that leaves", "Si(OH)₃–NHCH₃ with each etchant"], "structures_ang": {"the separate cluster": ["C -0.299 1.884 -0.171", "N -0.556 0.583 0.443", "Si 0.152 -0.886 -0.002", "O -0.042 -1.040 -1.627", "O 1.776 -1.067 0.225", "O -0.544 -2.091 0.879", "H 0.009 1.751 -1.219", "H 0.500 2.450 0.342", "H -1.209 2.506 -0.171", "H -0.964 0.646 1.374", "H 0.567 -1.616 -2.111", "H 2.122 -0.992 1.127", "H -1.512 -2.130 0.911"], "the reactants' complex": ["C 1.847 0.223 -2.354", "N 1.577 0.847 -1.020", "Si 1.883 -0.213 0.454", "O 1.141 -1.607 0.173", "O 3.488 -0.404 0.544", "O 1.424 0.670 1.715", "F -1.138 1.630 -1.003", "O -1.019 1.713 1.687", "O -2.140 -0.407 -1.614", "O -1.464 -1.947 0.408", "O -2.296 -0.579 2.535", "H 2.892 -0.109 -2.393", "H 1.177 -0.634 -2.483", "H 1.663 0.966 -3.139", "H 2.145 1.702 -0.933", "H 0.154 -1.747 0.278", "H 3.927 -1.130 0.074", "H 0.517 1.090 1.762", "H -3.106 -0.326 -1.683", "H -1.178 1.814 0.720", "H 0.591 1.188 -1.010", "H -1.156 2.588 2.081", "H -1.643 0.677 -1.300", "H -1.955 -1.053 -0.863", "H -1.798 -1.516 1.249", "H -1.765 -2.869 0.425", "H -1.887 -0.858 3.369", "H -1.881 0.290 2.323"], "saddle 1": ["C 3.529 1.447 -0.137", "N 2.913 0.102 -0.341", "Si 1.100 0.042 -0.785", "O 0.975 -1.558 -0.997", "O 1.236 0.947 -2.136", "O 0.520 0.671 0.584", "F -1.165 0.172 -1.531", "O -1.699 2.171 0.957", "O -2.657 -1.263 -0.417", "O -0.860 -3.125 0.279", "O -3.474 0.163 1.626", "H 2.981 1.971 0.654", "H 4.580 1.325 0.153", "H 3.463 2.013 -1.073", "H 3.448 -0.403 -1.060", "H 0.295 -2.106 -0.536", "H 0.402 1.078 -2.614", "H -0.323 1.188 0.632", "H -2.994 -0.777 0.403", "H -2.022 2.629 0.164", "H 3.050 -0.455 0.513", "H -1.512 2.878 1.597", "H -1.938 -0.549 -0.970", "H -2.089 -2.015 -0.098", "H -0.686 -3.248 1.227", "H -0.963 -4.020 -0.084", "H -3.237 -0.212 2.488", "H -2.873 0.936 1.504"], "intermediate 1": ["C 0.586 -0.648 -1.979", "N 0.839 0.147 -0.751", "Si 0.237 2.007 -0.689", "O -1.320 1.436 -0.926", "O 0.851 2.033 0.874", "O 1.252 2.295 -1.974", "F -0.285 3.628 -0.601", "O -2.486 -0.789 0.091", "O -0.901 -1.750 1.838", "O 0.410 0.193 2.839", "O 0.847 -3.278 0.667", "H 1.017 -1.653 -1.872", "H -0.494 -0.729 -2.141", "H 1.047 -0.143 -2.836", "H 1.847 0.153 -0.566", "H -1.998 2.125 -0.977", "H 0.788 2.897 1.309", "H 1.256 3.211 -2.288", "H 0.434 -0.353 0.047", "H -2.066 0.010 -0.319", "H -2.633 -1.410 -0.640", "H 1.741 -2.908 0.748", "H -0.389 -0.955 2.255", "H -1.541 -1.373 1.117", "H 0.567 0.881 2.144", "H -0.074 0.642 3.549", "H 0.687 -3.328 -0.290", "H -0.219 -2.342 1.372"], "saddle 2": ["C -1.035 -2.946 0.078", "N -1.683 -2.243 -1.037", "Si -0.758 0.434 -1.376", "O -1.641 0.262 -2.731", "O -1.551 0.464 0.060", "O 0.648 -0.358 -1.422", "F -0.377 2.016 -1.494", "O -0.640 1.859 2.237", "O 1.822 1.645 1.657", "O 1.980 -0.869 0.902", "O 2.125 2.937 -0.540", "H -1.213 -4.036 0.080", "H 0.050 -2.775 0.037", "H -1.401 -2.540 1.035", "H -1.344 -2.624 -1.923", "H -2.021 -0.610 -2.914", "H -1.959 -0.382 0.302", "H 1.128 -0.582 -0.588", "H 1.282 2.797 -1.011", "H -1.070 1.406 1.472", "H -2.690 -2.427 -1.028", "H -0.964 2.774 2.217", "H 1.932 0.672 1.416", "H 0.826 1.772 1.923", "H 1.502 -1.494 1.472", "H 2.875 -1.235 0.807", "H 1.971 2.186 0.796", "H 2.203 3.898 -0.427"], "the products' complex": ["C -2.412 1.592 0.574", "N -1.974 0.229 0.190", "Si 1.207 -1.790 1.254", "O 0.234 -2.943 0.677", "O 2.437 -1.377 0.282", "O 0.326 -0.499 1.717", "F 1.874 -2.456 2.560", "O -0.729 -2.562 -1.764", "O 1.986 0.951 -0.990", "O 1.299 2.005 1.456", "O -0.361 0.127 -2.124", "H -2.877 1.556 1.566", "H -1.533 2.248 0.597", "H -3.133 1.960 -0.167", "H -1.507 0.225 -0.744", "H -0.137 -2.828 -0.247", "H 0.726 0.410 1.715", "H -1.268 -0.141 0.858", "H 2.359 -0.543 -0.253", "H -0.560 -1.616 -1.995", "H -2.761 -0.430 0.157", "H 1.799 1.506 -0.197", "H 2.680 1.408 -1.489", "H -0.243 -3.079 -2.424", "H 2.010 2.312 2.041", "H 0.603 2.679 1.521", "H 0.507 0.482 -1.808", "H -0.552 0.576 -2.961"]}, "run_times": ["search by a learned potential (OrbMol-v2) plus a model of solvation (28 atoms): 616 s on 32 vCPUs (AMD EPYC).", "convergence of saddles, with the descents to their ends, by B3LYP-D4 in C-PCM water, in PySCF, 4 runs (28 atoms): 724 to 1,753 s each on 8 vCPUs (AMD EPYC, Intel Xeon).", "relaxation of the lowest candidates by B3LYP-D4 in C-PCM water, in PySCF, 3 runs (28 atoms): 331 to 548 s each on 8 vCPUs (AMD EPYC).", "vibrations by B3LYP-D4 in C-PCM water, in PySCF, 5 runs (28 atoms): 773 to 881 s each on 16 vCPUs (AMD EPYC).", "def2-TZVPD single points in PySCF, in four functionals in SMD water, and in ωB97M-V also in C-PCM and a vacuum, 12 runs (2 to 28 atoms): 11 to 1,190 s each on 4 vCPUs (AMD EPYC, Intel Xeon).", "search by a learned potential (OrbMol-v2) plus a model of solvation, 2 runs (13 to 15 atoms): 145 to 392 s each on 16 vCPUs (AMD EPYC).", "relaxation of the lowest candidates by B3LYP-D4 in C-PCM water, in PySCF, 5 runs (2 to 15 atoms): 12 to 165 s each on 4 vCPUs (AMD EPYC, Intel Xeon).", "vibrations by B3LYP-D4 in C-PCM water, in PySCF, 5 runs (2 to 15 atoms): 7 to 311 s each on 4 vCPUs (AMD EPYC).", "search by a learned potential (OrbMol-v2) plus a model of solvation, 3 runs (2 to 8 atoms): 11 to 142 s each on 4 vCPUs (AMD EPYC)."]}